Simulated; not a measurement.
{"formula": "KNO3", "space_group": "R3m", "property": "band gap", "method": {"name": "HSE06, without phonons or spin–orbit coupling, but for the values that name the coupling", "program": "dft"}, "notes": ["The nitrate ion also absorbs light near 4.1 eV, by an excitation within the ion, which a band gap leaves out (in water at 303 nm: Holliman et al., 2017, Sci. Rep. 7, 11105).", "Coordinates of k are in the reciprocal axes of the conventional cell."], "values": {"band_gap_eV": 5.12, "gap_type": "direct", "valence_top_at": "zone-boundary point k = (0, 0, 1.5)", "conduction_bottom_at": "zone-boundary point k = (0, 0, 1.5)", "least_direct_gap_eV": 5.12, "band_gap_with_spin_orbit_eV": 5.12}, "structure": {"cell": {"a": 5.446, "c": 8.827}, "sites": [["K", "3a", 0, 0, 0], ["N", "3a", 0, 0, 0.4362], ["O", "9b", 0.1329, 0.8671, 0.4348]], "relaxed_in": "r²SCAN", "starting_structure": "a measured one from the Crystallography Open Database"}, "ground_state": {"method": "r²SCAN", "program": "dft", "energy_above_hull_meV_per_atom": 0, "band_gap_eV": 3.62, "magnetic_order": "none"}, "notes_on_the_results": {"notes": ["Spin–orbit coupling doesn't change the gap in r²SCAN on this structure, and so is taken not to change HSE06's."], "on_the_method": {"known_error": "In our tests on crystals other than halides to which it gave 4 to 6 eV, HSE06 missed 14 measured band gaps by 0.4 eV on average, nearly always too narrow, and 28 edges of absorption by as much, either way."}}, "run_times": {"this_property": ["HSE06 single point with band energies (5 atoms, 80 k-points, bands at 2 k-points): 7 s on 16 vCPUs (AMD EPYC).", "r²SCAN+SOC single point with band energies (5 atoms, 175 k-points, with a search for the band edges over many further k-points): 8 s on 16 vCPUs (AMD EPYC).", "Together these used 4.0 vCPU-minutes.", "Of these, the runs added for a study of the band edges with spin–orbit coupling (methods run: r²SCAN+SOC) used 2.1 vCPU-minutes.", "A calculation may also rest on runs that weren't added for it."]}}